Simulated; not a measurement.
{"material": "amorphous Co₇₀Hf₁₅Si₁₅", "nominal_atomic_percent": {"Co": 70.0, "Hf": 15.0, "Si": 15.0}, "how_its_cells_were_made": "The learned potential PET-OMat-S 1.0 cooled 4 melts of about 100 atoms (starting temperature 2200 to 2300 K) at 24 to 25 K/ps, with its pressure corrected to DFT's, to 45% of their starting temperature, and then to 300 K in a few ps. VASP, in r²SCAN at one k-point, with collinear spin from a ferromagnetic start, then relaxed each glass's atoms and volume at 0 K. So fast a quench leaves more disorder than a real glass has, and the composition may really crystallise or unmix.", "cell": "Number 4 of 4. One cell's values scatter about the glass's.", "atoms_in_the_cell": {"Co": 70, "Hf": 15, "Si": 15}, "structure": {"method": "A learned potential's quench, relaxed in r²SCAN by VASP.", "cubic_cell_side_angstrom": 10.741, "positions_angstrom": {"Co": [[4.17, 0.33, 4.9], [10.43, 2.42, 0.42], [6.0, 6.55, 6.43], [4.83, 1.82, 0.27], [1.99, 9.09, 8.83], [1.57, 7.16, 5.11], [8.25, 0.99, 6.02], [9.06, 10.03, 10.36], [5.03, 8.5, 5.67], [5.41, 10.35, 0.7], [1.68, 2.31, 9.98], [6.82, 8.59, 7.48], [5.2, 1.76, 6.81], [8.02, 10.67, 8.21], [4.86, 7.86, 8.31], [6.43, 10.42, 6.15], [7.28, 2.2, 7.81], [4.9, 5.7, 2.07], [6.76, 9.14, 9.81], [1.25, 3.02, 7.66], [9.63, 7.75, 4.62], [5.33, 4.96, 4.46], [6.33, 4.28, 0.34], [0.2, 6.56, 0.89], [10.44, 10.03, 8.26], [2.66, 2.3, 3.54], [6.1, 7.67, 0.88], [4.24, 8.8, 10.2], [10.74, 8.18, 9.98], [9.45, 6.14, 9.2], [5.73, 4.26, 6.81], [4.34, 5.68, 7.99], [3.05, 4.24, 9.16], [4.5, 1.2, 2.58], [8.52, 7.56, 0.41], [3.04, 7.7, 6.87], [8.48, 1.93, 3.85], [8.38, 3.81, 9.66], [1.85, 5.47, 7.25], [7.83, 7.86, 2.91], [2.63, 1.56, 6.11], [9.42, 5.93, 2.7], [9.11, 9.43, 6.34], [3.17, 4.67, 3.47], [2.17, 10.74, 3.43], [3.52, 3.6, 6.92], [2.26, 1.61, 1.33], [5.69, 0.44, 8.94], [8.65, 3.32, 1.76], [8.6, 10.26, 3.97], [7.42, 8.26, 5.19], [1.43, 9.62, 6.52], [1.56, 0.68, 8.23], [0.39, 9.47, 4.44], [7.17, 5.77, 1.99], [0.81, 4.12, 2.14], [2.43, 6.05, 1.61], [2.03, 8.1, 0.32], [8.47, 6.77, 6.97], [4.23, 6.23, 10.46], [9.12, 0.62, 1.46], [5.49, 3.39, 9.1], [1.98, 8.46, 2.7], [9.46, 3.25, 6.01], [7.01, 3.05, 5.42], [4.46, 2.85, 4.84], [10.43, 5.66, 5.27], [3.73, 7.06, 3.82], [3.32, 0.2, 10.02], [6.92, 0.91, 2.24]], "Hf": [[5.46, 9.51, 3.26], [9.85, 1.99, 8.64], [7.38, 1.66, 10.52], [1.41, 3.85, 5.18], [6.14, 3.3, 2.7], [0.16, 1.49, 2.88], [3.89, 10.21, 7.38], [0.08, 0.95, 5.89], [0.25, 7.51, 7.36], [10.13, 8.8, 2.1], [6.79, 6.24, 9.29], [3.47, 3.85, 0.93], [0.73, 4.73, 9.95], [0.79, 10.66, 10.73], [7.89, 5.44, 4.86]], "Si": [[2.53, 6.84, 9.04], [8.74, 8.33, 8.78], [3.6, 2.0, 8.61], [3.56, 5.69, 5.74], [5.96, 7.0, 3.85], [8.95, 5.25, 0.51], [3.2, 10.2, 1.47], [7.98, 4.41, 7.5], [0.86, 6.29, 3.21], [10.4, 4.78, 7.42], [3.97, 7.75, 1.6], [2.94, 9.05, 4.84], [9.81, 3.85, 3.74], [6.24, 1.16, 4.43], [7.54, 9.56, 1.35]]}}, "density": {"method": "The volume that VASP's r²SCAN gave after the learned potential's quench.", "known_error": "Against 31 measured amorphous metals it was 3% high on average, and its root-mean-square error in a change was 9%.", "g_per_cm3": 9.68}}